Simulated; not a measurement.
{"formula": "WF5", "space_group": "C2/c", "property": "dielectric response", "method": {"name": "r²SCAN+U+rVV10 (U = 3 eV on W) finite displacements for the vibrations and the Born charges, by forces and Berry phases, and HSE06 perturbation theory for the electronic permittivity, at 0 K, in its magnetic order", "program": "dft", "known_error": "In our tests of this method on magnetic insulators in which HSE06 gave a value, most of them with a U, the electronic permittivity was typically 5% from the measured one (12 crystals, whose mean errors reached 10%), and the static one typically 7% (15, many measured at room temperature, whose mean errors reached 21%), but no tested crystal was made of layers or chains or had a moment on a 4d or 5d metal."}, "notes": ["Perturbation theory here doesn't take r²SCAN with spin, so the electronic permittivity is HSE06's, on the same structure.", "The indices and the reflectance, at normal incidence, hold well below the gap and above the vibrations, and the polarisability is by Clausius and Mossotti's relation. A single permittivity is a mean over directions, and the single index and the reflectance follow from the mean electronic permittivity. The principal indices are listed lowest first, and the birefringence is their spread.", "Tensors have x along a and y in the plane of a and b, and a Born tensor is that of the atom at its site's listed position, with a row for each direction of the field. An element's sites are numbered in the structure's order.", "The listed frequencies are harmonic, at Γ and transverse, with each degenerate set given once. Stability away from Γ wasn't calculated.", "The values leave out spin–orbit coupling.", "The remaining notes are on the crystal's structure and ground state.", "The magnetic orders were compared without spin–orbit coupling, which is strong on W, and can change which is lowest.", "r²SCAN+U+rVV10 can choose the wrong magnetic order, or give one to a crystal that really has none.", "A U can give moments to a compound with one d electron that really has none, as it does the metal SrVO₃, and VO₂, whose ions really pair."], "caution": "The crystal's structure or ground state is in some doubt; see the notes after the results.", "values": {"static_permittivity": 5.97, "electronic_permittivity": 2.46, "ionic_permittivity": 3.51, "refractive_index": 1.57, "principal_refractive_indices": [1.528, 1.56, 1.612], "birefringence": 0.084, "reflectance_below_the_gap": 0.049, "electronic_polarisability_Å3_per_formula_unit": 6.15, "static_permittivity_tensor": [[4.53, 0, -1.63], [0, 4.9, 0], [-1.63, 0, 8.47]], "electronic_permittivity_tensor": [[2.47, 0, -0.06], [0, 2.33, 0], [-0.06, 0, 2.57]], "born_charges_e": [{"site": "W", "mean": 5.11, "tensor": [[5.25, 0.1, -0.07], [0.3, 4.7, -0.32], [-0.01, -0.03, 5.38]]}, {"site": "F1", "mean": -1.24, "tensor": [[-0.83, 0, 0.9], [0, -0.48, 0], [0.83, 0, -2.41]]}, {"site": "F2", "mean": -0.97, "tensor": [[-0.89, -0.58, 0.12], [-0.58, -1.43, 0.15], [0.12, 0.18, -0.59]]}, {"site": "F3", "mean": -0.96, "tensor": [[-1.32, -0.39, -0.54], [-0.38, -0.68, -0.26], [-0.53, -0.28, -0.89]]}], "infrared_active_frequencies_cm-1": [56, 76, 114, 117, 140, 145, 152, 159, 214, 226, 255, 261, 399, 460, 632, 644, 659, 690], "permittivity_that_each_adds": [0.03, 0.04, 0.05, 0.68, 0.28, 0.11, 0.23, 0.96, 0.0, 0.02, 0.14, 0.01, 0.04, 0.43, 0.05, 0.17, 0.23, 0.01], "other_optical_frequencies_cm-1": [74, 110, 127, 146, 160, 175, 264, 302, 306, 319, 442, 491, 575, 730, 730], "highest_polar_longitudinal_frequency_cm-1": 752}, "measured": ["Measured on WF5 (C2/m): highest zone-centre phonon 751 cm⁻¹ (powder, 295 K, ATR infrared spectroscopy)."], "structure": {"cell": {"a": 9.582, "b": 4.77, "c": 7.531, "beta": 113.71}, "sites": [["W", "4a", 0, 0, 0], ["F", "4e", 0, 0.1538, 0.25], ["F", "8f", 0.0956, 0.3183, 0.9558], ["F", "8f", 0.1934, 0.1394, 0.6391]], "relaxed_in": "r²SCAN+U+rVV10 (U = 3 eV on W)", "starting_structure": "a calculated one from the Materials Project"}, "ground_state": {"method": "r²SCAN+U+rVV10", "program": "dft", "energy_above_hull_meV_per_atom": 56, "magnetic_order": "ferromagnetic", "kind_of_order_is_decided_in_this_method": false}, "notes_on_the_results": {"notes": ["Of the 3.51 that the ions add to the mean permittivity, 0.96 comes from the vibration at 159 cm⁻¹ (kinetic energy 80% F and 20% W), 0.68 from that at 117 cm⁻¹ (93% F) and 0.43 from that at 460 cm⁻¹ (95% F). The polar vibrations' mean frequency, weighted by what each adds and taken over inverse squares, is 164 cm⁻¹. That leaves out those under 114 cm⁻¹, which together add only 0.08.", "The lowest optical vibration's kinetic energy is 65% W and 35% F, and the highest one's 100% F.", "The structure's symmetry forbids piezoelectricity.", "For comparison, the crystal was relaxed again and calculated wholly in PBEsol, with a U of 6.2 eV on W, without dispersion forces. Its volume there is 23.4% larger. Its gap on the k-mesh is then 2.49 eV. That gives a mean electronic permittivity of 2.19 and a static one of 4.58, with the lowest vibration at 48 cm⁻¹. That relaxation, and any run in PBEsol with phonons or Berry phases, count in this record's times, but not in its values.", "The remaining notes are on the crystal's structure and ground state.", "The crystal's relaxation moved far from the starting structure.", "Another structure of this formula, one built by analogy with a form of MoF₅, in space group C2/m, lies 53 meV per atom below the crystal.", "The magnetic order is undecided, since the lowest states are too close to rank with confidence.", "The gap depends on the order: in r²SCAN+U+rVV10 and on the same k-points, another state, with opposed spins and no net moment, has a gap that is 0.06 eV wider.", "The gap in r²SCAN+U+rVV10 may be too narrow, but a U on Mo or W can also open a gap in a crystal that is really a metal."]}, "run_times": {"this_property": ["r²SCAN+U+rVV10 finite-difference Γ-point phonons with their ground state (12 atoms, 100 k-points, spin-polarised): 3.6 min on 16 vCPUs (Intel Xeon).", "r²SCAN+U+rVV10 single point with Berry-phase polarisation, 19 runs (12 atoms, 6×6×6 k-mesh, spin-polarised): 11 to 51 s each on 16 vCPUs, summing to 9.6 min.", "HSE06 single point (12 atoms, 30 k-points, spin-polarised): 63 s on 16 vCPUs (Intel Xeon).", "HSE06 DFPT permittivity and Born charges with their ground state (12 atoms, 30 k-points, further k-points of its own for the field's response, spin-polarised): 12 min on 16 vCPUs (Intel Xeon).", "PBEsol+U single point, 4 runs (12 atoms, spin-polarised): from 9 s (30 k-points, light settings) to 17 s (60 k-points) on 4 vCPUs (Intel Xeon), summing to 51 s.", "PBEsol+U search for the lowest filling of the orbitals, 2 runs (12 atoms, spin-polarised, light settings): 8 s (15 k-points) and 73 s (18 k-points) on 4 vCPUs (Intel Xeon).", "PBEsol+U relaxation (12 atoms, 60 k-points, spin-polarised, 14 steps): 68 s on 4 vCPUs (Intel Xeon).", "PBEsol+U relaxation, 2 runs (12 atoms, spin-polarised, 2 steps): 6 s (200 k-points) and 9 s (60 k-points) on 16 vCPUs.", "PBEsol+U single point with band energies, 3 runs (12 atoms, 200 k-points, spin-polarised): from 4 s (bands at 25 k-points) to 26 s (bands at 108 k-points) on 16 vCPUs, summing to 38 s.", "PBEsol+U DFPT Γ-point phonons, permittivity and Born charges with their ground state (12 atoms, 72 k-points, further k-points of its own for the field's response, spin-polarised): 86 s on 16 vCPUs (Intel Xeon).", "Together these used 7.9 vCPU-hours."]}}